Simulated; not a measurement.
{"series": "The ions of TiF2(NMe2)ₙ, in the gas", "what_changes": "the number of NMe2 ligands, n", "about": "These values are gathered from the members' own records, and the series may have further members that aren't given here. A pair of members is compared in the methods that have both. The methods disagree on it if two put it in opposite orders, each by more than any stated margin, and it's otherwise too close to tell if one is within that margin. Signs are counted likewise. A percentage is null where the mean size is within the margin. Agreement between methods doesn't show that they're right.", "quantities": [{"quantity": "the vertical ionisation energy, in eV", "methods_and_checks": ["Single points in PySCF, in a triple-zeta basis with diffuse functions (quadruple zeta for CCSD(T)), on ωB97X-D3(BJ) structures, with a shared spin–orbit shift and, unless the value is vertical, zero-point energy. A member may never have been made. The check that follows covers only the members that are marked as within it. On 24 measured vertical ionisation energies of transition metals' compounds (d⁰ and d¹⁰ halides and oxides, metallocenes and two carbonyls), ωB97M-V is off by a mean of 0.22 eV (2.3%), which passes the limit of 5% that was set beforehand, as do its trends."], "members": [{"member": "TiF2", "note": "It's within the check.", "ωB97M-V": 8.05, "PBE0-D3(BJ)": 8.13, "r²SCAN-D4": 8.08, "B2GP-PLYP-D3(BJ)": 8.08, "CCSD(T)": 8.08}, {"member": "TiF2(NMe2)", "note": "In the reference determinant of CCSD(T), TiF2(NMe2)⁺ at the neutral's structure is a mixture of spins (⟨S²⟩ is 0.53, against 0.00 for a pure singlet), which makes CCSD(T) less sure.", "ωB97M-V": 7.82, "PBE0-D3(BJ)": 7.7, "r²SCAN-D4": 7.41, "B2GP-PLYP-D3(BJ)": 7.46, "CCSD(T)": 7.8}, {"member": "TiF2(NMe2)2", "ωB97M-V": 8.46, "PBE0-D3(BJ)": 8.32, "r²SCAN-D4": 8.17, "B2GP-PLYP-D3(BJ)": 8.44}], "agreement": {"margin": 0.05, "all methods": {"on_each_member's_sign": {"agree": 3, "disagree": 0}, "on_each_pair's_order": {"agree": 3, "disagree": 0}}, "PBE0-D3(BJ) against ωB97M-V": {"on_each_member's_sign": {"agree": 3, "disagree": 0}, "on_each_pair's_order": {"agree": 3, "disagree": 0}, "mean_difference": -0.06, "mean_absolute_difference_as_percent_of_the_mean_size": 1.4, "mean_absolute_difference_in_changes_between_members_as_percent_of_their_mean_size": 34.4}, "r²SCAN-D4 against ωB97M-V": {"on_each_member's_sign": {"agree": 3, "disagree": 0}, "on_each_pair's_order": {"agree": 3, "disagree": 0}, "mean_difference": -0.223, "mean_absolute_difference_as_percent_of_the_mean_size": 3.0, "mean_absolute_difference_in_changes_between_members_as_percent_of_their_mean_size": 68.7}, "B2GP-PLYP-D3(BJ) against ωB97M-V": {"on_each_member's_sign": {"agree": 3, "disagree": 0}, "on_each_pair's_order": {"agree": 3, "disagree": 0}, "mean_difference": -0.117, "mean_absolute_difference_as_percent_of_the_mean_size": 1.7, "mean_absolute_difference_in_changes_between_members_as_percent_of_their_mean_size": 60.9}, "CCSD(T) against ωB97M-V": {"on_each_member's_sign": {"agree": 2, "disagree": 0}, "on_each_pair's_order": {"agree": 1, "disagree": 0}, "mean_difference": 0.005, "mean_absolute_difference_as_percent_of_the_mean_size": 0.3, "mean_absolute_difference_in_changes_between_members_as_percent_of_their_mean_size": 21.7}}}, {"quantity": "the adiabatic ionisation energy, in eV", "methods_and_checks": ["Single points in PySCF, in a triple-zeta basis with diffuse functions (quadruple zeta for CCSD(T)), on ωB97X-D3(BJ) structures, with a shared spin–orbit shift and, unless the value is vertical, zero-point energy. A member may never have been made. Each ion has the lowest form that any start reached. Other isomers weren't searched for, and may lie lower. The check that follows covers only the members that are marked as within it. On 23 measured adiabatic ionisation energies of transition metals' compounds (small oxides, carbonyls, Cp compounds and three monofluorides), ωB97M-V is off by a mean of 0.22 eV (2.9%), which passes the limit of 5% that was set beforehand, as do its trends."], "members": [{"member": "TiF2", "ωB97M-V": 7.85, "PBE0-D3(BJ)": 7.89, "r²SCAN-D4": 7.87, "B2GP-PLYP-D3(BJ)": 7.89, "CCSD(T)": 7.88}, {"member": "TiF2(NMe2)", "ωB97M-V": 7.59, "PBE0-D3(BJ)": 7.48, "r²SCAN-D4": 7.27, "B2GP-PLYP-D3(BJ)": 7.32, "CCSD(T)": 7.41}, {"member": "TiF2(NMe2)2", "note": "In the reference determinant of B2GP-PLYP-D3(BJ), TiF2(NMe2)2⁺ is a mixture of spins (⟨S²⟩ is 1.07, against 0.75 for a pure doublet), which makes B2GP-PLYP-D3(BJ) less sure.", "ωB97M-V": 7.7, "PBE0-D3(BJ)": 7.5, "r²SCAN-D4": 7.37, "B2GP-PLYP-D3(BJ)": 7.95}], "agreement": {"margin": 0.05, "all methods": {"on_each_member's_sign": {"agree": 3, "disagree": 0}, "on_each_pair's_order": {"agree": 1, "disagree": 1, "too_close_to_tell": 1}}, "PBE0-D3(BJ) against ωB97M-V": {"on_each_member's_sign": {"agree": 3, "disagree": 0}, "on_each_pair's_order": {"agree": 2, "disagree": 0, "too_close_to_tell": 1}, "mean_difference": -0.09, "mean_absolute_difference_as_percent_of_the_mean_size": 1.5, "mean_absolute_difference_in_changes_between_members_as_percent_of_their_mean_size": 92.3}, "r²SCAN-D4 against ωB97M-V": {"on_each_member's_sign": {"agree": 3, "disagree": 0}, "on_each_pair's_order": {"agree": 3, "disagree": 0}, "mean_difference": -0.21, "mean_absolute_difference_as_percent_of_the_mean_size": 2.9, "mean_absolute_difference_in_changes_between_members_as_percent_of_their_mean_size": 134.6}, "B2GP-PLYP-D3(BJ) against ωB97M-V": {"on_each_member's_sign": {"agree": 3, "disagree": 0}, "on_each_pair's_order": {"agree": 2, "disagree": 1}, "mean_difference": 0.00667, "mean_absolute_difference_as_percent_of_the_mean_size": 2.4, "mean_absolute_difference_in_changes_between_members_as_percent_of_their_mean_size": 200.0}, "CCSD(T) against ωB97M-V": {"on_each_member's_sign": {"agree": 2, "disagree": 0}, "on_each_pair's_order": {"agree": 1, "disagree": 0}, "mean_difference": -0.075, "mean_absolute_difference_as_percent_of_the_mean_size": 1.4, "mean_absolute_difference_in_changes_between_members_as_percent_of_their_mean_size": 80.8}}}, {"quantity": "the adiabatic electron affinity, in eV", "methods_and_checks": ["Single points in PySCF, in a triple-zeta basis with diffuse functions (quadruple zeta for CCSD(T)), on ωB97X-D3(BJ) structures, with a shared spin–orbit shift and, unless the value is vertical, zero-point energy. A member may never have been made. Each ion has the lowest form that any start reached. Other isomers weren't searched for, and may lie lower. The check that follows covers only the members that are marked as within it. On 36 measured adiabatic electron affinities of transition metals' compounds (mostly oxides and carbonyls, with only two halides), ωB97M-V is off by a mean of 0.20 eV (9.8%), which passes the limit of 12% that was set beforehand, as do its trends."], "members": [{"member": "TiF2", "ωB97M-V": 1.07, "PBE0-D3(BJ)": 0.84, "r²SCAN-D4": 0.83, "B2GP-PLYP-D3(BJ)": 0.99, "CCSD(T)": 1.1}, {"member": "TiF2(NMe2)", "note": "The methods disagree on the spin of TiF2(NMe2)⁻: in CCSD(T) the singlet, at the neutral's structure, is 0.12 eV below the relaxed triplet that is given, in electronic energy. In CCSD(T) the vertical affinity is above the adiabatic one, by up to 0.12 eV in electronic energy, which a method's own lowest structures and states couldn't give. These are single points on ωB97X-D3(BJ)'s, so at least one of the two values is poor there. The singlet of TiF2(NMe2)⁻ lies too close to its triplet to be sure of its spin.", "ωB97M-V": 0.51, "PBE0-D3(BJ)": 0.51, "r²SCAN-D4": 0.36, "B2GP-PLYP-D3(BJ)": 0.43}, {"member": "TiF2(NMe2)2", "ωB97M-V": 0.92, "PBE0-D3(BJ)": 0.74, "B2GP-PLYP-D3(BJ)": 0.6}]}, {"quantity": "the peak of the total cross section for ionisation by electrons, in Å²", "methods_and_checks": ["The binary-encounter-Bethe (BEB) model, on PySCF's Hartree–Fock orbitals with its threshold moved to DFT's ionisation energy, or on G₀W₀'s levels from ωB97X-D3(BJ). Both have core potentials beyond Ne. On 1 measured peak cross section of a transition metal's compound, BEB on Hartree–Fock's levels is off by 0.30 Å² (2.0%), but that is too few to judge."], "members": [{"member": "TiF2", "BEB on Hartree–Fock's levels": 5.23, "BEB on G₀W₀'s levels": 6.34}, {"member": "TiF2(NMe2)", "BEB on Hartree–Fock's levels": 12.2, "BEB on G₀W₀'s levels": 14.1}, {"member": "TiF2(NMe2)2", "BEB on Hartree–Fock's levels": 19.3, "BEB on G₀W₀'s levels": 22.5}], "agreement": {"BEB on G₀W₀'s levels against BEB on Hartree–Fock's levels": {"on_each_member's_sign": {"agree": 3, "disagree": 0}, "on_each_pair's_order": {"agree": 3, "disagree": 0}, "mean_difference": 2.07, "mean_absolute_difference_as_percent_of_the_mean_size": 16.9, "mean_absolute_difference_in_changes_between_members_as_percent_of_their_mean_size": 14.9}}}, {"quantity": "the mean static electronic polarisability, in Å³", "methods_and_checks": ["ωB97M-V without its VV10 term, in PySCF, with all electrons in x2c-TZVPPall and diffuse functions. The polarisability is the electronic part alone, from the dipole in small static fields. The check that follows covers only the members that are marked as within it. On 16 measured polarisabilities (of hydrides, halides, three metallocenes and OsO4), ωB97M-V is off by a mean of 0.31 Å³ (3.6%), which passes the limit of 6% that was set beforehand, as do its trends."], "members": [{"member": "TiF2", "ωB97M-V": 7.92}, {"member": "TiF2(NMe2)", "ωB97M-V": 10.4}, {"member": "TiF2(NMe2)2", "ωB97M-V": 16.0}]}]}